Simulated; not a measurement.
{"formula": "CoSbS", "space_group": "Pbca", "property": "phonon spectrum", "method": {"name": "harmonic phonons by finite displacements in r²SCAN", "program": "The DFT code for the forces and phonopy 4.13 for the interpolation, with our own scripts for the force constants and sums", "known_error": "In our tests of r²SCAN on insulators without moments, the highest optical frequency at Γ, without any longitudinal shift, was typically 1.3% from the measured one (91 crystals) and the entropy at 298 K 1.2% (62), with nine in ten within about 6 and 4%, but one soft polar mode was 30% too low."}, "notes": ["The force constants are from frozen waves at 8 distinct wavevectors, on a superlattice that is at least 11 Å across.", "The LO–TO splitting is from Born charges and ε∞ found by perturbation theory with r²SCAN.", "The optical frequencies at Γ are without the shift of the longitudinal modes.", "The sums over the modes are given whether or not the crystal survives to each temperature, and leave out anharmonicity and thermal expansion.", "An instability between the calculated wavevectors could be missed, as could a weak one to a uniform strain.", "The Debye temperature is that of a Debye spectrum with the same mean frequency, and can lie far from the usual one, which rests on the sound waves.", "The dispersion's lines are in the reciprocal axes of the conventional cell, and run from Γ up to the wave that doubles the primitive cell. A point with * is interpolated, which is least sure for the lowest branches, and can make a real mode imaginary. At ζ = 0 the longitudinal modes have their shift for that direction.", "Wavevectors q are in the reciprocal axes of the conventional cell.", "The values leave out spin–orbit coupling."], "caution": "The crystal's structure or ground state is in some doubt; see the notes after the results.", "structure": {"cell": {"a": 5.822, "b": 5.947, "c": 11.643}, "sites": [["Co", "8c", 0.0138, 0.166, 0.1155], ["Sb", "8c", 0.1195, 0.0499, 0.3201], ["S", "8c", 0.1319, 0.6883, 0.5652]], "relaxed_in": "r²SCAN", "starting_structure": "a measured one from the Crystallography Open Database"}, "values": {"has_imaginary_modes": false, "highest_frequency_cm-1": 367, "optical_frequencies_at_gamma_cm-1": [76, 84, 89, 99, 115, 118, 123, 128, 131, 135, 136, 138, 139, 141, 148, 150, 158, 163, 170, 171, 175, 192, 195, 197, 206, 212, 217, 221, 225, 228, 228, 232, 232, 233, 234, 238, 242, 244, 246, 249, 249, 249, 262, 264, 270, 302, 305, 305, 309, 310, 312, 314, 314, 316, 319, 329, 332, 334, 335, 337, 339, 340, 341, 346, 348, 360, 361, 362, 363], "highest_longitudinal_frequency_at_gamma_cm-1": 367, "frequencies_at_zone_boundary_cm-1": {"q = (0, 0, 1/2)": [44, 44, 49, 49, 85, 85, 109, 109, 115, 115, 128, 128, 133, 133, 136, 136, 142, 142, 155, 155, 167, 167, 174, 174, 198, 198, 200, 200, 223, 223, 225, 225, 226, 226, 230, 230, 233, 233, 237, 237, 245, 245, 248, 248, 263, 263, 265, 265, 303, 303, 308, 308, 308, 308, 315, 315, 319, 319, 333, 333, 334, 334, 337, 337, 342, 342, 346, 346, 361, 361, 364, 364], "q = (0, 1/2, 0)": [84, 84, 86, 86, 109, 109, 119, 119, 131, 131, 134, 134, 137, 137, 140, 140, 145, 145, 148, 148, 150, 150, 162, 162, 205, 205, 206, 206, 209, 209, 210, 210, 234, 234, 235, 235, 236, 236, 245, 245, 249, 249, 254, 254, 262, 262, 264, 264, 299, 299, 299, 299, 310, 310, 311, 311, 317, 317, 319, 319, 341, 341, 342, 342, 346, 346, 348, 348, 358, 358, 359, 359], "q = (1/2, 0, 0)": [88, 88, 90, 90, 106, 106, 115, 115, 130, 130, 131, 131, 140, 140, 147, 147, 148, 148, 151, 151, 153, 153, 156, 156, 193, 193, 202, 202, 207, 207, 210, 210, 231, 231, 235, 235, 238, 238, 246, 246, 252, 252, 256, 256, 264, 264, 269, 269, 299, 299, 300, 300, 310, 310, 314, 314, 320, 320, 323, 323, 338, 338, 341, 341, 350, 350, 350, 350, 358, 358, 358, 358], "q = (0, 1/2, 1/2)": [95, 95, 95, 95, 100, 100, 100, 100, 133, 133, 133, 133, 139, 139, 139, 139, 149, 149, 149, 149, 156, 156, 156, 156, 204, 204, 204, 204, 211, 211, 211, 211, 233, 233, 233, 233, 240, 240, 240, 240, 255, 255, 255, 255, 262, 262, 262, 262, 299, 299, 299, 299, 311, 311, 311, 311, 317, 317, 317, 317, 342, 342, 342, 342, 347, 347, 347, 347, 358, 358, 358, 358], "q = (1/2, 0, 1/2)": [95, 95, 95, 95, 105, 105, 105, 105, 130, 130, 130, 130, 144, 144, 144, 144, 151, 151, 151, 151, 154, 154, 154, 154, 199, 199, 199, 199, 206, 206, 206, 206, 236, 236, 236, 236, 242, 242, 242, 242, 254, 254, 254, 254, 266, 266, 266, 266, 300, 300, 300, 300, 312, 312, 312, 312, 322, 322, 322, 322, 340, 340, 340, 340, 350, 350, 350, 350, 358, 358, 358, 358], "q = (1/2, 1/2, 0)": [113, 113, 113, 113, 120, 120, 120, 120, 129, 129, 129, 129, 132, 132, 132, 132, 143, 143, 143, 143, 160, 160, 160, 160, 198, 198, 198, 198, 225, 225, 225, 225, 234, 234, 234, 234, 239, 239, 239, 239, 244, 244, 244, 244, 265, 265, 265, 265, 307, 307, 307, 307, 313, 313, 313, 313, 320, 320, 320, 320, 335, 335, 335, 335, 349, 349, 349, 349, 362, 362, 362, 362], "q = (1/2, 1/2, 1/2)": [115, 115, 115, 115, 115, 115, 115, 115, 129, 129, 129, 129, 132, 132, 132, 132, 143, 143, 143, 143, 162, 162, 162, 162, 198, 198, 198, 198, 225, 225, 225, 225, 231, 231, 231, 231, 242, 242, 242, 242, 242, 242, 242, 242, 265, 265, 265, 265, 309, 309, 309, 309, 311, 311, 311, 311, 321, 321, 321, 321, 335, 335, 335, 335, 348, 348, 348, 348, 361, 361, 361, 361]}, "dispersion_cm-1": {"(ζ, 0, 0)": {"ζ = 0": [0, 0, 0, 76, 84, 89, 99, 115, 118, 123, 128, 131, 135, 136, 138, 139, 141, 148, 150, 158, 163, 170, 171, 178, 192, 195, 197, 212, 216, 217, 221, 225, 228, 228, 232, 232, 233, 234, 242, 244, 245, 246, 249, 249, 249, 262, 264, 270, 302, 305, 305, 309, 310, 312, 314, 314, 319, 320, 329, 332, 334, 335, 339, 340, 341, 341, 346, 351, 360, 361, 362, 363], "ζ = 1/4*": [48, 49, 83, 86, 100, 102, 104, 116, 118, 121, 128, 132, 134, 136, 139, 144, 146, 148, 152, 152, 160, 165, 168, 169, 187, 194, 197, 206, 210, 211, 213, 225, 228, 230, 231, 237, 241, 242, 243, 243, 248, 248, 249, 251, 256, 265, 268, 269, 300, 302, 304, 305, 307, 311, 313, 314, 318, 321, 330, 332, 333, 335, 340, 340, 342, 345, 351, 352, 357, 357, 361, 363], "ζ = 1/2": [88, 88, 90, 90, 106, 106, 115, 115, 130, 130, 131, 131, 140, 140, 147, 147, 148, 148, 151, 151, 153, 153, 156, 156, 193, 193, 202, 202, 207, 207, 210, 210, 231, 231, 235, 235, 238, 238, 246, 246, 252, 252, 256, 256, 264, 264, 269, 269, 299, 299, 300, 300, 310, 310, 314, 314, 320, 320, 323, 323, 338, 338, 341, 341, 350, 350, 350, 350, 358, 358, 358, 358]}, "(0, ζ, 0)": {"ζ = 0": [0, 0, 0, 76, 84, 89, 99, 115, 118, 123, 128, 132, 135, 136, 138, 139, 141, 148, 150, 158, 163, 170, 171, 175, 195, 195, 197, 206, 217, 221, 225, 228, 228, 231, 232, 232, 233, 234, 238, 242, 244, 246, 249, 249, 249, 262, 264, 270, 302, 305, 305, 309, 310, 314, 314, 314, 316, 319, 329, 332, 334, 335, 337, 339, 341, 343, 346, 348, 360, 362, 362, 363], "ζ = 1/4*": [45, 47, 83, 92, 100, 105, 106, 114, 115, 126, 129, 131, 133, 135, 140, 140, 142, 148, 153, 155, 156, 159, 164, 171, 196, 197, 199, 204, 218, 220, 221, 223, 224, 230, 232, 235, 236, 240, 240, 242, 247, 250, 250, 252, 255, 261, 262, 268, 300, 300, 304, 306, 310, 310, 314, 315, 315, 317, 325, 327, 335, 336, 339, 342, 344, 345, 349, 351, 357, 359, 360, 361], "ζ = 1/2": [84, 84, 86, 86, 109, 109, 119, 119, 131, 131, 134, 134, 137, 137, 140, 140, 145, 145, 148, 148, 150, 150, 162, 162, 205, 205, 206, 206, 209, 209, 210, 210, 234, 234, 235, 235, 236, 236, 245, 245, 249, 249, 254, 254, 262, 262, 264, 264, 299, 299, 299, 299, 310, 310, 311, 311, 317, 317, 319, 319, 341, 341, 342, 342, 346, 346, 348, 348, 358, 358, 359, 359]}, "(0, 0, ζ)": {"ζ = 0": [0, 0, 0, 76, 84, 89, 99, 115, 118, 123, 128, 131, 135, 136, 138, 139, 141, 148, 150, 158, 163, 171, 171, 175, 192, 195, 198, 206, 212, 217, 221, 225, 228, 228, 232, 233, 234, 238, 241, 242, 244, 246, 249, 249, 254, 262, 264, 270, 302, 305, 306, 309, 310, 312, 314, 314, 316, 319, 329, 332, 334, 335, 337, 339, 340, 343, 346, 348, 360, 361, 362, 367], "ζ = 1/4*": [22, 25, 44, 64, 70, 98, 108, 115, 116, 118, 124, 130, 132, 135, 137, 137, 142, 146, 152, 157, 164, 170, 172, 175, 197, 197, 198, 204, 214, 220, 221, 224, 228, 230, 231, 232, 234, 236, 237, 241, 243, 246, 247, 249, 259, 262, 264, 269, 302, 304, 307, 308, 309, 311, 314, 315, 317, 319, 331, 332, 334, 336, 336, 339, 341, 343, 346, 348, 360, 361, 362, 366], "ζ = 1/2": [44, 44, 49, 49, 85, 85, 109, 109, 115, 115, 128, 128, 133, 133, 136, 136, 142, 142, 155, 155, 167, 167, 174, 174, 198, 198, 200, 200, 223, 223, 225, 225, 226, 226, 230, 230, 233, 233, 237, 237, 245, 245, 248, 248, 263, 263, 265, 265, 303, 303, 308, 308, 308, 308, 315, 315, 319, 319, 333, 333, 334, 334, 337, 337, 342, 342, 346, 346, 361, 361, 364, 364]}}, "density_of_states": {"bin_width_cm-1": 20, "percent_of_modes": [0, 0, 1, 1, 3, 7, 10, 8, 4, 3, 6, 10, 9, 5, 1, 12, 7, 9, 3]}, "mean_frequency_cm-1": 231, "mean_frequency_by_element_cm-1": {"Co": 237, "Sb": 152, "S": 303}, "debye_temperature_of_the_mean_frequency_K": 442, "widest_gap_cm-1": 28, "branch_groups": [{"branches": 24, "range_cm-1": [0, 178], "kinetic_energy_percent": {"Sb": 81, "Co": 13}}, {"branches": 24, "range_cm-1": [187, 270], "kinetic_energy_percent": {"Co": 69, "Sb": 17, "S": 15}}, {"branches": 24, "range_cm-1": [298, 367], "kinetic_energy_percent": {"S": 79, "Co": 18}}], "zero_point_energy_meV_per_atom": 42.9, "vibrational_free_energy_meV_per_atom": {"50 K": 43, "100 K": 41, "200 K": 28, "298 K": 6, "600 K": -103, "1000 K": -306}, "vibrational_entropy_J_per_K_mol_atoms": {"50 K": 1.4, "100 K": 6.4, "200 K": 17.3, "298 K": 25.8, "600 K": 42.2, "1000 K": 54.7}, "isochoric_heat_capacity_J_per_K_mol_atoms": {"50 K": 3.7, "100 K": 11.5, "200 K": 19.6, "298 K": 22.3, "600 K": 24.2, "1000 K": 24.7}, "isochoric_specific_heat_at_298_K_J_per_g_K": 0.314, "mean_on_site_force_constant_N_per_m": {"Co": 209, "Sb": 186, "S": 181}, "rms_displacement_along_one_axis_at_298_K_Å": {"Co": 0.06, "Sb": 0.062, "S": 0.064}, "rms_displacement_along_one_axis_at_0_K_Å": {"Co": 0.037, "Sb": 0.032, "S": 0.044}, "rms_displacement_by_axis_at_298_K_Å": {"Co": {"a": 0.059, "b": 0.06, "c": 0.06}, "Sb": {"a": 0.061, "b": 0.061, "c": 0.063}, "S": {"a": 0.064, "b": 0.065, "c": 0.063}}}, "measured": ["Measured: Debye temperature 426 K (orthorhombic Pbca, single crystal, calorimetric, heat capacity)."], "ground_state": {"method": "r²SCAN", "program": "dft", "energy_above_hull_meV_per_atom": 0, "magnetic_order": "none"}, "notes_on_the_results": {"notes": ["The zone's boundary is listed only where a wave doubles the cell. The softest mode there has 61% of its kinetic energy on Sb, 25% on Co and 14% on S, and moves the atoms mostly along b.", "The remaining notes are on the crystal's structure and ground state.", "Without spin–orbit coupling, a narrow gap in r²SCAN of a compound of Sb, Te, Hg or Tl can be too wide as well as too narrow."]}, "run_times": {"this_property": ["r²SCAN single point, 83 runs: from 19 s (24 atoms, 128 k-points) to 2.3 min (48 atoms, 64 k-points) on 16 vCPUs, summing to 1.8 h.", "r²SCAN DFPT permittivity and Born charges with their ground state (24 atoms, 100 k-points, further k-points of its own for the field's response): 2.0 min on 16 vCPUs (AMD EPYC).", "phonopy, phonon spectrum and thermal properties from given force constants (24 atoms): 4 s on 4 vCPUs (AMD EPYC).", "phonopy, phonon density of states from given force constants (24 atoms): 3 s on 4 vCPUs (AMD EPYC).", "phonopy, phonon dispersion from given force constants (24 atoms): 2 s on 4 vCPUs (AMD EPYC).", "Together these used 29 vCPU-hours."]}}